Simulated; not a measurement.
{"formula": "Li7TaO6", "space_group": "R3", "property": "point defect", "of": {"defect": "interstitial Ta"}, "method": {"name": "r²SCAN supercell at one k-point, searched from several starting structures in PBEsol, corrected for its size, and set against HSE06's band edges", "program": "VASP 6.6.1, with our DFT code for the band edges and the permittivity, and pydefect 0.10.1 for the correction", "known_error": "This sort of defect wasn't checked systematically, but donors' levels deeper than 0.1 eV were 0.4 eV from measured ones on average, and anion vacancies' 0.6 eV; formation energies were 0.5 eV off for Schottky and Frenkel pairs, nearly all in halides, and a like calculation of neutral oxygen vacancies was 0.8 eV off."}, "notes": ["Charges from +3 to −1 were calculated, in a supercell of 84 atoms whose images lie 9.7 Å apart. There, at one mean-value k-point, away from Γ, VASP relaxed ten defect structures with PBEsol, and then, with r²SCAN, the best at each charge that the defect held. A relaxation stops, often at its first step in the second functional, once it is predicted to gain under 4 meV more in the first or 8 meV in the second, and that gain is counted. One that runs out of steps may have up to 50 meV left. The size correction (after Kumagai and Oba) uses a static permittivity of 11.4 to 14.2 by axis.", "The band edges are HSE06's, by our DFT code, 6.1 eV apart. Aligned by the mean electrostatic potential, HSE06's valence-band top lies 0.77 eV below r²SCAN's, and its conduction-band bottom 0.32 eV above r²SCAN's, whose gap is 5.01 eV with the supercell's settings. These values leave out spin–orbit coupling, which narrows the ground state's gap by 0.05 eV. Unless it is said below, a deep level stays put while those edges move, so its depth changes by that edge's shift.", "Each charge's spin was chosen in PBEsol, at a k-point that splits degenerate levels, so a higher one may be the true one. Only its likeliest places were calculated, so a lower one may have been missed. Only the nearest neighbours are listed, so longer bonds may be left out.", "The remaining notes are on the crystal's structure and ground state.", "In a wide-gap oxide of Ti, V, Nb, Ta, Mo or W, the gap in r²SCAN is typically 0 to 15% below the measured edge of absorption, by our tests."], "caution": "Some of these results are doubtful; see the notes after them.", "structure": {"cell": {"a": 5.516, "c": 14.574}, "sites": [["Li", "3a", 0, 0, 0], ["Li", "9b", 0.0059, 0.3893, 0.4619], ["Li", "9b", 0.0163, 0.7291, 0.564], ["Ta", "3a", 0, 0, 0.3475], ["O", "9b", 0.0487, 0.6766, 0.0949], ["O", "9b", 0.0555, 0.3539, 0.932]], "relaxed_in": "r²SCAN", "starting_structure": "a calculated one from the Materials Project"}, "values": {"stable_charges": null, "transition_levels": null, "formation_energy_with_fermi_level_at_valence_band_top_eV": null, "formation_energy_with_fermi_level_in_mid_gap_eV": null}, "ground_state": {"method": "r²SCAN", "program": "our DFT code", "energy_above_hull_meV_per_atom": 35, "magnetic_order": "none"}, "notes_on_the_results": {"notes": ["The defect's levels aren't settled, since at a charge of +3, +2 and +1 the whole cell rearranged. Started from the same rearrangement, the perfect supercell gains nothing that matters in PBEsol, so the rearrangement is the defect's own, and reaches too far for this cell.", "The study goes on without counting those runs of the defect, so none of the numbers below is settled. That leaves no calculated state at a charge of +3 and +2, though one there may be stable. It may lie far lower, so any formation energy below may be far too high, and any charge beyond those that were calculated is a guess. As the Fermi level rises through the gap, the defect's charge goes from +1 to 0, then −1. (+1/0) lies 4.53 eV above the valence-band top and 1.57 eV below the conduction-band bottom. (0/−1) lies 5.24 eV above the valence-band top and 0.85 eV below the conduction-band bottom.", "At a charge of +1, it has 6 O at 2.09 to 2.35 Å and 1 Li at 2.52 Å. At a charge of 0, with one unpaired electron and 73% of the atoms' spin on one Ta, it has 6 O at 2.21 to 2.38 Å and 4 Li at 2.54 to 2.65 Å, and 2 Li atoms have moved 0.8 Å off their sites. At a charge of −1, it has 6 O at 2.29 to 2.38 Å and 6 Li at 2.55 to 2.65 Å.", "Formation energy, not settled: 3.99 eV with the Fermi level in mid-gap (0.94 eV at the valence-band top and 4.62 eV at the conduction-band bottom), under the conditions of growth that favour the defect most, with a chemical potential, counted from the element at 0 K, of 0.00 eV for Ta, in equilibrium with elemental Ta. Under the conditions that favour it least, it costs 10.21 eV more. These energies put the crystal 35 meV per atom above its competing phases of other formulas, so it is taken as level with them, which narrows the chemical potentials' range or fixes them.", "At a charge of 0 the defect can capture a hole from the valence-band top, which frees 4.53 eV. Its luminescence isn't settled, since its levels aren't, so these numbers are only for information. The atoms then move, by 8.0 amu^½ Å in mass-weighted distance, and give 0.89 eV to phonons, so the emission peaks at 3.64 eV. Of that relaxation, 0.50 eV is the correction for the cell's size, mostly for the ions' polarisation beyond it. The motion and its forces are only those within the cell. By the forces that set off that motion, the phonons' mean energy is 74 meV, and so the Huang–Rhys factor is 12. That makes the band 0.61 eV wide at half its height in the cold, and 0.64 eV at 300 K. The two states' parabolas cross 3.7 eV up, which is the classical barrier to capture without light. Any error in HSE06's gap passes into these energies.", "At a charge of +3, +2, +1 and −1 at least one starting structure didn't settle, or rearranged the whole cell, and is left out. Where Ta has a partly filled d or f shell, its levels are less sure, since r²SCAN misplaces such a shell.", "These further numbers aren't settled. States at a charge of +3, +2 and +1 aren't counted, since the whole cell rearranged. If they are counted, then by r²SCAN's own states, at +3, +2, +1, 0 and −1, (+3/+2) lies 2.17 eV below the conduction-band bottom, (+2/+1) lies 1.63 eV below the conduction-band bottom and (+1/0) lies 0.85 eV below the conduction-band bottom. The formation energy in mid-gap is then 0.99 eV, under the conditions of growth that favour the defect most."]}, "run_times": {"this_property": ["Our DFT code, HSE06 single point with band energies (14 atoms, 50 k-points, bands at 4 k-points): 29 s on 16 vCPUs (AMD EPYC).", "Our DFT code, r²SCAN single point with band energies (14 atoms, 196 k-points, bands at 4 k-points): 10 s on 4 vCPUs (AMD EPYC).", "Our DFT code, r²SCAN DFPT Γ-point phonons, permittivity and Born charges with their ground state (14 atoms, 4×4×4 k-mesh, further k-points of its own for the field's response): 13 s on 16 vCPUs (AMD EPYC).", "pydefect, finite-size charge corrections, 18 runs: 2 to 3 s each on 4 vCPUs, summing to 41 s.", "Its runs, timed or not, include those on the perfect crystal, and any on an element, but not those behind its hull of competing phases."]}}